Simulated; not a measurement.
{"formula": "Rb2V3Cl8", "space_group": "C2/m", "property": "relaxed structure and formation energy", "method": {"name": "r²SCAN+U+rVV10 (U = 1 eV on V)", "program": "dft", "known_error": "On oxides and halides with a U in our tests, it missed measured formation enthalpies by 0.03 eV per atom and volumes by 2% on average. Its competing phases and elements may have used any of our builds. Put on one zero, their energies agreed within 0.13 meV per atom in nine of ten, but about one magnetic run in fifty ended in another state."}, "notes": ["A learned potential took the relaxation's first steps, and DFT finished it. No distortion of lower symmetry was looked for, except any that an order of spins or orbitals brings, so the crystal may be unstable against one.", "The hull is built from a list of measured and predicted phases of these elements, in the same method. Most of those were relaxed by a learned potential and then loosely by DFT, which in a few left the potential's cell as it was.", "The energies of the metals with a U, and of O₂, F₂ and Cl₂, each have a shift that is fitted to measured formation enthalpies.", "A label such as V1 counts that element's sites, in the structure's order.", "The formation energy is relative to bcc Rb, V's fitted energy and Cl₂'s fitted energy.", "Our list of phases has no other structure of this formula, so none was compared.", "In our tests on five chlorides and bromides, the gap in r²SCAN with a U was up to 1.5 eV too narrow.", "r²SCAN+U+rVV10 can choose the wrong magnetic order, or give one to a crystal that really has none."], "caution": "Some of these results are doubtful; see the notes after them.", "structure": {"cell": {"a": 15.559, "b": 7.355, "c": 6.457, "beta": 106.79}, "sites": [["Rb", "4i", 0.2601, 0, 0.8249], ["V", "2a", 0, 0, 0], ["V", "4h", 0, 0.2547, 0.5], ["Cl", "4i", 0.0922, 0, 0.3934], ["Cl", "4i", 0.4001, 0, 0.5575], ["Cl", "8j", 0.0911, 0.2367, 0.8872]], "relaxed_in": "r²SCAN+U+rVV10 (U = 1 eV on V)", "before_relaxation": {"source": "a calculated one from the Alexandria database", "space_group": "C2/m", "cell": {"a": 15.557, "b": 7.574, "c": 6.543, "beta": 107.29}, "sites": [["Rb", "4i", 0.2645, 0, 0.825], ["V", "2a", 0, 0, 0], ["V", "4h", 0, 0.2535, 0.5], ["Cl", "4i", 0.0885, 0, 0.3938], ["Cl", "4i", 0.4031, 0, 0.5493], ["Cl", "8j", 0.0896, 0.2291, 0.8843]]}}, "values": {"formation_energy_eV_per_atom": -1.799, "energy_above_hull_meV_per_atom": 60, "band_gap_eV": 3.08, "gap_is_direct": true, "least_direct_gap_eV": 3.08, "density_g_per_cm3": 2.85, "volume_Å3_per_atom": 27.2, "magnetic_order": "ferrimagnetic", "kind_of_order_is_decided_in_this_method": false, "net_moment_μB_per_formula_unit": 3.0, "dimensions_of_bonding": 3, "is_polar": false, "nearest_neighbours_Å": {"V–Cl": 2.48, "Rb–Cl": 3.15}, "neighbours": {"Rb": "6 Cl at 3.15 to 3.27 Å [distorted RbCl₆ trigonal prism]", "V1": "6 Cl (4 at 2.48 and 2 at 2.53 Å) [VCl₆ octahedron, angles 85 to 95°]", "V2": "6 Cl (2 at 2.48, 2 at 2.50 and 2 at 2.57 Å) [VCl₆ octahedron, angles 84 to 95°]", "Cl1": "3 V (1 at 2.53 and 2 at 2.57 Å) and 1 Rb at 3.22 Å", "Cl2": "2 V at 2.48 Å (93° apart) and 1 Rb at 3.15 Å", "Cl3": "2 V at 2.48 and 2.50 Å (97° apart) and 2 Rb at 3.17 and 3.27 Å"}, "shortest_distances_of_other_pairs_Å": {"V–V": 3.61}, "lowest_mixture_of_other_formulas": [{"formula": "RbVCl3", "space_group": "P6_3/mmc", "share_of_atoms": 0.769, "formation_energy_eV_per_atom": -1.929, "structure_is_from": "the Materials Project"}, {"formula": "VCl2", "space_group": "P-3m1", "share_of_atoms": 0.231, "formation_energy_eV_per_atom": -1.623, "structure_is_from": "the Materials Project"}], "energy_above_that_mixture_meV_per_atom": 60}, "notes_on_the_results": {"notes": ["Through its 6 Cl, each V shares edges with 4 V. That count leaves out Rb.", "The magnetic order is undecided, since the lowest states are too close to rank with confidence.", "The gap depends on the order: in r²SCAN+U+rVV10 and on the same k-points, another state, with opposed spins and no net moment, has a gap that is 0.09 eV narrower.", "In its magnetic order, a distortion shifts atoms by up to 0.01 Å, which is averaged out in the structure that is given.", "Occupations of the d shells' natural orbitals, out of 1 for each spin, with U = 1 eV on V: V1, majority 0.99 × 3, 0.17, 0.14 and minority 0.13, 0.12, 0.04, 0.03 × 2; V2, majority 0.99 × 3, 0.15 × 2 and minority 0.13, 0.12, 0.04, 0.03 × 2.", "The band gap is direct, at a point near k = (0.1, 0.53, 0.23). Both edges of the gap belong to the majority spin. The valence bands are as high at a point near k = (0.67, 0.5, −0.29), to within 0.01 eV. Here k is in the reciprocal axes of the conventional cell."]}, "run_times": {"relaxation_and_ground_state": ["The learned potential PET-OMat, first guess at the structure, which DFT may not use (13 atoms): 8 s on 4 vCPUs (AMD EPYC).", "r²SCAN+U+rVV10 single point, 8 runs (13 atoms): from 8 s (24 k-points, light settings) to 28 s (30 k-points, spin-polarised) on 4 vCPUs (Intel Xeon), summing to 2.3 min.", "r²SCAN+U+rVV10 single point, 13 runs (spin-polarised): from 9 s (26 atoms, 12 k-points, light settings) to 58 s (13 atoms, 120 k-points) on 16 vCPUs (Intel Xeon), summing to 4.8 min.", "r²SCAN+U+rVV10 relaxation, 3 runs (spin-polarised): from 7 s (13 atoms, 30 k-points, 4 steps) to 33 s (26 atoms, 18 k-points, 5 steps) on 16 vCPUs, summing to 55 s.", "r²SCAN+U+rVV10 single point with band energies, 3 runs (13 atoms, 120 k-points, spin-polarised): from 15 s (bands at 62 k-points) to 23 s (bands at 30 k-points) on 16 vCPUs, summing to 53 s.", "Together these used 1.9 vCPU-hours."]}}